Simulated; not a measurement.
{"formula": "CaSiSe3", "space_group": "P2_1/c", "property": "effective masses", "method": {"name": "r²SCAN+rVV10 without spin–orbit coupling or phonons, as the bare bands' conductivity masses, averaged over each edge's carriers at 300 K", "program": "The DFT code and BoltzTraP2 26.3.1", "known_error": "In our tests against HSE06 with spin–orbit coupling, r²SCAN's mean masses were 8% off for the electrons of 12 semiconductors and 13% off for the holes of nine, which were mostly too light."}, "notes": ["A carrier's mass is the harmonic mean over directions.", "The distance to the next band is the least at one k-point, among the states within 0.1 eV of the edge.", "Coordinates of k are in the reciprocal axes of the conventional cell.", "The remaining notes are on the crystal's structure and ground state.", "The gap in r²SCAN+rVV10 is typically 20 to 30% too narrow, by our tests."], "values": {"electron_mass_mₑ": 1.0, "electron_masses_by_direction_mₑ": {"at 14° from the normal to the ab plane": 0.49, "along b": 1.8, "at 14° from a": 3.4}, "electron_density_of_states_mass_mₑ": 2.0, "effective_density_of_conduction_states_at_300_K_per_cm3": 7.2e+19, "conduction_bottom_at": "near k = (0, 0.26, 0)", "distance_to_the_next_conduction_band_eV": 0.24, "hole_mass_mₑ": 2.0, "hole_masses_by_direction_mₑ": {"at 4° from c": 1.2, "along b": 2.4, "at 4° from the normal to the bc plane": 3.5}, "hole_density_of_states_mass_mₑ": 2.1, "effective_density_of_valence_states_at_300_K_per_cm3": 7.4e+19, "valence_top_at": "zone-boundary point k = (0.5, 0, 0)", "distance_to_the_next_valence_band_eV": 0.16}, "structure": {"cell": {"a": 7.301, "b": 7.185, "c": 11.689, "beta": 113.87}, "sites": [["Ca", "4e", 0.2418, 0.1366, 0.2336], ["Si", "4e", 0.3578, 0.606, 0.3768], ["Se", "4e", 0.1436, 0.6694, 0.8675], ["Se", "4e", 0.3056, 0.1565, 0.9807], ["Se", "4e", 0.3501, 0.5193, 0.1924]], "relaxed_in": "r²SCAN+rVV10", "starting_structure": "a calculated one from the Alexandria database"}, "ground_state": {"method": "r²SCAN+rVV10", "program": "dft", "energy_above_hull_meV_per_atom": 76, "magnetic_order": "none"}, "run_times": {"this_property": ["r²SCAN+rVV10 single point with band energies, 6 runs (20 atoms, 24 k-points): from 15 s (bands at 32 k-points) to 54 s (bands at 320 k-points) on 16 vCPUs (AMD EPYC), summing to 3.9 min.", "r²SCAN+rVV10 single point with band energies (20 atoms, 24 k-points, bands at 1 k-point): 19 s on 4 vCPUs (AMD EPYC).", "BoltzTraP2, band interpolation and Boltzmann transport (20 atoms, 6 bands, 728 irreducible k-points): 13 s on 4 vCPUs (AMD EPYC).", "Together these used 65 vCPU-minutes."]}}